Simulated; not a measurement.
{"formula": "KHgBC3N3Cl", "space_group": "P2_1/c", "property": "Bader charges", "method": {"name": "r²SCAN, with Bader's analysis of the density", "program": "our DFT code", "known_error": "In our tests on over 100 crystals, our DFT code's and VASP's mean charges of an element differed by 0.01 e in the median, and by about 0.3 e at most, in perchlorates, where our DFT code's match a calculation with all the electrons."}, "notes": ["A Bader charge is not an oxidation state: in a salt it's usually smaller, and in an alloy it also counts how the atoms share the space.", "Our own script averages the atoms' charges, and gives any maximum of the density on a bond between two like atoms of a non-metal or metalloid to those atoms.", "The values leave out spin–orbit coupling.", "The remaining notes are on the crystal's structure and ground state.", "The gap in r²SCAN is typically 20 to 30% too narrow, by our tests."], "values": {"mean_charges_e": {"K": 0.9, "Hg": 0.44, "B": 1.76, "C": 0.53, "N": -1.37, "Cl": -0.58}, "mean_basin_volumes_Å3": {"K": 21.3, "Hg": 30.1, "B": 3.3, "C": 12.0, "N": 22.3, "Cl": 34.5}}, "structure": {"cell": {"a": 7.794, "b": 8.138, "c": 14.232, "beta": 119.21}, "sites": [["K", "4e", 0.0283, 0.0138, 0.3158], ["Hg", "4e", 0.3299, 0.1779, 0.0956], ["B", "4e", 0.3413, 0.5903, 0.5941], ["C", "4e", 0.1805, 0.6368, 0.4773], ["C", "4e", 0.2789, 0.6522, 0.6768], ["C", "4e", 0.4489, 0.1492, 0.8789], ["N", "4e", 0.0552, 0.6662, 0.3914], ["N", "4e", 0.2281, 0.6971, 0.7364], ["N", "4e", 0.2937, 0.1917, 0.8603], ["Cl", "4e", 0.2832, 0.0312, 0.5823]], "relaxed_in": "r²SCAN", "starting_structure": "a calculated one from the Materials Cloud three-dimensional crystals database, as copied in the data set Massive Atomic Diversity"}, "ground_state": {"method": "r²SCAN", "program": "our DFT code", "energy_above_hull_meV_per_atom": 489, "magnetic_order": "none"}, "notes_on_the_results": {"notes": ["The basins leave out 2% of the cell, where the density is under 0.001 electrons per bohr³."]}, "run_times": {"this_property": ["Our DFT code, r²SCAN single point with Bader charges (40 atoms, 60 k-points): 44 s on 16 vCPUs (Intel Xeon)."]}}